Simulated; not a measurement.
{"property": "binding energies and charge levels of a defect pair", "host": "bulk 2H-WSe₂", "formula": "WSe2", "space_group": "P6_3/mmc", "defect": "Mo on a site of W next to N on a site of Se", "symbol": "Mo_W–N_Se", "method": "The defects' values and the gaps are calculated by DFT, and not measured. The main ones are the hybrid HSE06's, with r²SCAN's beside them where those were obtained. The program is the DFT code, a plane-wave PAW code, at 420 eV, with one mean-value k-point in each supercell. In every functional the cell is held at the measured lattice, and the host's sites and the distances between them are r²SCAN's. At each charge r²SCAN relaxed many starts in the small cell (sites, bonds made or broken, spins and random moves), and the best of those in the main cell. HSE06 then relaxed the best few at the charges that might be stable, with further starts where a carrier might settle on one atom. Charged cells have Kumagai and Oba's correction (Phys. Rev. B 89, 195205), by our own code, with the static permittivity. Band edges are the perfect crystal's in the same functional, a hybrid's from a coarse mesh plus r²SCAN's change to a fine one, and they aren't shifted to the measured gap. As a check of the size, r²SCAN's lowest structures were relaxed again in the large cell. There is no spin–orbit coupling, dispersion term or vibrational energy. Each run's spin is collinear and fixed. Open shells with no net spin were tried only on dangling bonds in a covalent crystal, or where some moments had turned over by themselves. Holes on separate anions were mostly tried only with parallel spins, so their net spin is undecided.", "known_error": "Against 60 measured levels of pairs, most of them in Si and none a deep one in an oxide, this method's HSE06 missed by 0.09 eV on average and by at most 0.42, so close levels or spins may be in the wrong order, and 14 of the 60 came out metastable or at or beyond a band's edge. Against 18 measured binding energies HSE06 missed by 0.21 eV on average and by at most 0.74, nearly always binding too strongly. Other functionals' values weren't checked against measurements. Levels in wide-gap oxides and nitrides are probably less sure, since they move with the share of exact exchange. The large cell moved about 95% of r²SCAN's levels and bindings by 0.09 eV or less, though it tends to move a layered host's further. Searching 61 defects again, with three times the random moves, found a lower state in HSE06 for 5 of them, by 0.2 to 0.5 eV, and at 7 of 183 stable charges.", "definitions": "The two parts are nearest neighbours of their kinds of site, and an interstitial lies beside its partner or on an atom beside it. A binding energy is the separate parts' energy less the pair's, so it's positive where they attract. At a fixed charge the parts share it in the cheapest way that their counted states allow, which may leave a hole (h⁺) or an electron (e⁻) to the crystal. At a given Fermi level each has its own stable charge, and electrons come and go at that level. A neutral defect is the lowest of its neutral state and its charged ones with their carriers given to the crystal, at the band's edge or self-trapped. Each charge has the lowest sites, shape and spin that were found for it, so a level may join states on unlike sites. Levels are thermodynamic. Stable charges, structures and unlabelled values are HSE06's. A level at or just beyond an edge is of a localised state, and may lie inside the real gap, above all where HSE06's is too narrow. Another functional's values are for the same charges, from its own valence band, and may lie outside its own gap. They're left out where no such state was obtained in it, or its lowest isn't counted. A state isn't counted if a carrier has over 30% of its weight spread on the far half of the atoms, so shallow, hydrogen-like levels are missing, and such a donor or acceptor shows as charged across the gap. Nor is one in which the host breaks down at an extreme charge, by joining its anions with more holes than the parts bring or by further atoms leaving their sites, though most that have a milder charge's shape do count, as do most pairs with v_O at +2. Such states weren't searched in full. A state's energy is its cell's less the perfect cell's, with its electrons exchanged at the valence band's top and no reservoir for its atoms. Its nearest atoms are in Å from its middle. An atom's moment is the spin in its share of the cell, which can be a neighbour's dangling bond's. A small v is a vacancy.", "notes_with_values_in_HSE06_unless_they_name_another_method": [], "band_gap_eV": {"HSE06": 1.45, "r2SCAN": 1.1}, "binding_energies": {"at_fixed_charge": [{"reaction": "Mo_W(0) + N_Se(0) → Mo_W–N_Se(0)", "binding_eV": {"HSE06": -0.1, "r2SCAN": -0.1, "r2SCAN_in_the_large_cell": -0.1}}, {"reaction": "Mo_W(0) + N_Se(-1) → Mo_W–N_Se(-1)", "binding_eV": {"HSE06": -0.12, "r2SCAN": -0.11, "r2SCAN_in_the_large_cell": -0.11}}], "by_fermi_level_in_HSE06": [{"fermi_level": "the valence band's top", "reaction": "Mo_W(0) + N_Se(0) → Mo_W–N_Se(0)", "binding_eV": {"HSE06": -0.1}}, {"fermi_level": "mid-gap", "reaction": "Mo_W(0) + N_Se(-1) → Mo_W–N_Se(-1)", "binding_eV": {"HSE06": -0.12}}, {"fermi_level": "the conduction band's bottom", "reaction": "Mo_W(0) + N_Se(-1) → Mo_W–N_Se(-1)", "binding_eV": {"HSE06": -0.12}}], "between_neutral_defects_in_HSE06": {"binding_eV": {"HSE06": -0.1}, "with_their_carriers_in_the_crystal": []}}, "stable_charges_in_HSE06": [0, -1], "charge_transition_levels": [{"transition": "(0/-1)", "above_valence_band_eV": {"HSE06": 0.37, "r2SCAN": 0.24, "r2SCAN_in_the_large_cell": 0.22}, "below_conduction_band_in_HSE06_eV": 1.08}], "levels_at_or_just_beyond_an_edge_in_HSE06": [{"transition": "(+1/0)", "above_valence_band_eV": {"HSE06": -0.06, "r2SCAN": -0.1, "r2SCAN_in_the_large_cell": -0.08}, "below_conduction_band_in_HSE06_eV": 1.51}], "parts_alone": {"Mo_W": {"stable_charges_in_HSE06": [0], "charge_transition_levels": []}, "N_Se": {"stable_charges_in_HSE06": [0, -1], "charge_transition_levels": [{"transition": "(0/-1)", "above_valence_band_eV": {"HSE06": 0.35, "r2SCAN": 0.23, "r2SCAN_in_the_large_cell": 0.21}, "below_conduction_band_in_HSE06_eV": 1.09}], "levels_at_or_just_beyond_an_edge_in_HSE06": [{"transition": "(+1/0)", "above_valence_band_eV": {"HSE06": -0.05, "r2SCAN": -0.1, "r2SCAN_in_the_large_cell": -0.08}, "below_conduction_band_in_HSE06_eV": 1.5}]}}, "states": [{"method": "HSE06", "charge": 1, "stable_for_fermi_levels_eV": null, "net_spin_μB": 0, "structure": "One N lies 0.78 Å from a 3-fold site of Se, with 2 W at 1.97 Å and 1 Mo at 2.00 Å. One Mo lies on a 6-fold site of W, with 1 N at 2.00 Å, 5 Se at 2.53 to 2.54 Å and 2 W at 3.04 Å. Those two atoms are 2.00 Å apart.", "energy_eV": {"HSE06": 10515.736}, "of_which_Kumagai_Oba_correction_eV": -0.018}, {"method": "HSE06", "charge": 0, "stable_for_fermi_levels_eV": [0.0, 0.37], "net_spin_μB": 1, "structure": "One Mo lies on a 6-fold site of W, with 1 N at 2.02 Å, 5 Se at 2.52 to 2.54 Å and 2 W at 3.05 Å. One N lies 0.76 Å from a 3-fold site of Se, with 2 W at 1.98 to 1.99 Å and 1 Mo at 2.02 Å. Those two atoms are 2.02 Å apart. Its largest moments, in μB, are 0.24 on N.", "energy_eV": {"HSE06": 10515.676}, "of_which_Kumagai_Oba_correction_eV": 0, "nearest_atoms": ["Mo -0.77 -0.44 0.48", "N 0.77 0.44 -0.48", "W 2.28 -0.44 0.46", "W 0.76 2.19 0.47", "Se -2.51 0.43 2.08", "Se -0.88 -2.39 2.08", "Se 0.75 0.44 2.30", "Se -2.45 0.43 -1.21", "Se -0.85 -2.34 -1.21", "W -2.53 2.33 0.43", "W 0.75 -3.35 0.43", "Se 3.97 0.43 -1.22", "Se 2.36 3.22 -1.21", "Se -0.85 3.22 -1.21", "Se 2.36 -2.35 -1.21", "W -2.51 -3.34 0.42", "W -4.15 -0.51 0.42"]}, {"method": "HSE06", "charge": -1, "stable_for_fermi_levels_eV": [0.37, 1.45], "net_spin_μB": 0, "structure": "One Mo lies on a 6-fold site of W, with 1 N at 2.03 Å, 5 Se at 2.52 to 2.54 Å and 2 W at 3.02 to 3.03 Å. One N lies 0.72 Å from a 3-fold site of Se, with 2 W at 1.99 to 2.00 Å and 1 Mo at 2.03 Å. Those two atoms are 2.03 Å apart.", "energy_eV": {"HSE06": 10516.045}, "of_which_Kumagai_Oba_correction_eV": 0.237, "nearest_atoms": ["Mo -0.76 -0.44 0.50", "N 0.76 0.44 -0.50", "W 2.26 -0.43 0.49", "W 0.76 2.17 0.49", "Se -2.51 0.43 2.10", "Se -0.89 -2.39 2.10", "Se 0.75 0.43 2.32", "Se -2.45 0.42 -1.19", "Se -0.86 -2.33 -1.19", "Se 3.96 0.42 -1.20", "Se 2.35 3.22 -1.20", "W 0.75 -3.34 0.45", "W -2.52 2.32 0.45", "Se -0.84 3.22 -1.19", "Se 2.36 -2.34 -1.19", "W -2.52 -3.34 0.44", "W -4.15 -0.52 0.44"]}], "search": {"charges_tried": [-3, -2, -1, 0, 1, 2, 3], "r2SCAN_relaxations_in_the_small_cell": 286, "r2SCAN_relaxations_in_the_main_cell": 8, "HSE06_relaxations": 3}, "host_crystal": {"lattice": "measured (Schutte et al., Journal of Solid State Chemistry, 1987, doi:10.1016/0022-4596(87)90057-0), with the atoms relaxed in r²SCAN", "primitive_cell_Å": ["3.2820 0.0000 0.0000", "-1.6410 2.8423 0.0000", "0.0000 0.0000 12.9600"], "atoms_Å": ["W 0.0000 1.8949 3.2400", "W 1.6410 0.9474 9.7200", "Se 0.0000 1.8949 8.0526", "Se 1.6410 0.9474 4.9074", "Se 1.6410 0.9474 1.5726", "Se 0.0000 1.8949 11.3874"], "static_permittivity_in_r2SCAN_xx_yy_zz": [14.7, 14.7, 6.8], "supercells": {"small": {"atoms": 72, "nearest_image_Å": 11.4}, "main": {"atoms": 120, "nearest_image_Å": 13.1, "matrix": [[0, -4, 0], [1, 0, 1], [-5, -3, 0]], "k_point": [0.23, 0.27, 0.25]}, "large": {"atoms": 240, "nearest_image_Å": 18.3}}}, "run_times": ["search of many r²SCAN relaxations, four at a time, in the small cell, 10 runs (72 atoms): 1,860 to 3,606 s each on 16 vCPUs (AMD EPYC, Intel Xeon).", "r²SCAN relaxation, in the main cell, 15 runs: 88 to 282 s each on 8 vCPUs (AMD EPYC, Intel Xeon).", "HSE06 band edges, in the primitive cell (6 atoms): 15 s on 32 vCPUs (AMD EPYC).", "r²SCAN band edges, in the primitive cell, 2 runs (6 atoms): 6 to 10 s each on 32 vCPUs (AMD EPYC).", "HSE06 relaxation, in the main cell, 4 runs: 8 to 17 s each on one H100.", "r²SCAN relaxation, in the large cell, 4 runs: 6 to 12 s each on one H100."]}